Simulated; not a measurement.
{"formula": "Li2In2SiS6", "space_group": "Cc", "property": "Seebeck coefficient against doping and temperature", "of": {"carriers": "holes"}, "method": {"name": "Boltzmann equation at a constant relaxation time, on HSE06's bands with spin–orbit coupling, as our own script fitted them to its levels and r²SCAN's", "program": "The DFT code and BoltzTraP2 26.3.1", "known_error": "In our only tests with gaps over 1 eV in r²SCAN, on three oxides and TiCoSb, whose gaps reach 2.2 eV, it fell short of all 14 measured coefficients, typically by a third. Our checks add no k-points between the lines that a note describes, so a value can occasionally be off by several times what they show, above all where many bands cross near an edge, as in a supercell."}, "notes": ["Each mass is that of one parabolic band with as many holes and the same conductivity or Seebeck coefficient.", "The values without an axis are for grains of all orientations side by side. In so low a symmetry the axes are the conductivity's principal ones, which are found anew at each doping and temperature.", "While one sign of carrier conducts, the coefficient depends on how the relaxation time changes with energy, and not on its length. The second set of values has scattering in proportion to the density of states, which in doped crystals missed measurements by more, nearly always falling short, and sometimes had the wrong sign.", "Doping only moves the Fermi level in the static crystal's bands, which is crude at 10²¹ per cm³. Phonon drag and polarons are left out, and whether the crystal can be so doped or so heated isn't calculated.", "The remaining notes are on the crystal's structure and ground state.", "The gap in r²SCAN is typically 20 to 30% too narrow, by our tests."], "caution": "Some of these results are doubtful; see the notes after them.", "values": {"net_doping_per_cm3": [1e+18, 1e+19, 1e+20, 1e+21], "seebeck_coefficient_microvolt_per_K": {"300 K": [566, 371, 200, 80], "600 K": [697, 499, 307, 138], "900 K": [759, 560, 364, 179]}, "seebeck_coefficient_with_scattering_by_density_of_states_microvolt_per_K": {"300 K": [464, 268, 96, 28], "600 K": [590, 393, 203, 63], "900 K": [665, 467, 273, 103]}, "seebeck_coefficient_by_axis_microvolt_per_K": {"best conducting": {"300 K": [544, 349, 181, 76], "600 K": [682, 484, 293, 130], "900 K": [756, 558, 360, 172]}, "second": {"300 K": [596, 401, 221, 74], "600 K": [703, 505, 310, 134], "900 K": [751, 553, 357, 177]}, "third": {"300 K": [569, 374, 203, 99], "600 K": [713, 516, 324, 158], "900 K": [774, 576, 380, 192]}}, "conductivity_over_relaxation_time_1e18_per_ohm_m_s": {"300 K": [0.02, 0.2, 1.8, 13], "600 K": [0.014, 0.14, 1.4, 11], "900 K": [0.011, 0.11, 1.1, 9.2]}, "conductivity_over_relaxation_time_by_axis_1e18_per_ohm_m_s": {"best conducting": {"300 K": [0.028, 0.28, 2.4, 16], "600 K": [0.017, 0.17, 1.6, 13], "900 K": [0.012, 0.12, 1.2, 11]}, "second": {"300 K": [0.02, 0.2, 2.0, 14], "600 K": [0.016, 0.16, 1.6, 12], "900 K": [0.012, 0.12, 1.2, 10]}, "third": {"300 K": [0.013, 0.12, 1.1, 8.7], "600 K": [0.0095, 0.095, 0.92, 8.2], "900 K": [0.0079, 0.079, 0.78, 7.1]}}, "fermi_level_below_the_valence_band_top_eV": {"300 K": [-0.1, -0.04, 0.03, 0.14], "600 K": [-0.28, -0.16, -0.04, 0.11], "900 K": [-0.49, -0.31, -0.13, 0.07]}, "conductivity_mass_in_electron_masses": {"300 K": [1.4, 1.4, 1.5, 2.2], "600 K": [2.0, 2.0, 2.1, 2.5], "900 K": [2.6, 2.6, 2.6, 3.1]}, "seebeck_mass_in_electron_masses": {"300 K": [1.8, 1.8, 2.1, 2.8], "600 K": [2.4, 2.4, 2.5, 2.7], "900 K": [2.6, 2.6, 2.6, 2.7]}, "highest_power_factor_over_relaxation_time_1e10_W_per_m_K2_s": {"300 K": 9.5, "600 K": 22, "900 K": 30}, "doping_at_that_power_factor_per_cm3": {"300 K": 5e+20, "600 K": 7e+20, "900 K": 1e+21}, "seebeck_coefficient_at_that_power_factor_microvolt_per_K": {"300 K": 116, "600 K": 158, "900 K": 179}, "gap_of_these_bands_eV": 3.26}, "structure": {"cell": {"a": 12.17, "b": 7.077, "c": 12.15, "beta": 110.04}, "sites": [["Li", "4a", 0, 0.101, 0], ["Li", "4a", 0.2082, 0.2937, 0.6599], ["In", "4a", 0.0218, 0.4022, 0.3093], ["In", "4a", 0.344, 0.0694, 0.0046], ["Si", "4a", 0.2741, 0.2322, 0.2483], ["S", "4a", 0.0159, 0.2545, 0.4916], ["S", "4a", 0.2007, 0.2563, 0.0638], ["S", "4a", 0.2065, 0.0142, 0.7998], ["S", "4a", 0.2259, 0.4768, 0.3226], ["S", "4a", 0.3953, 0.2293, 0.6189], ["S", "4a", 0.4587, 0.2428, 0.3046]], "relaxed_in": "r²SCAN", "starting_structure": "a measured one from the Crystallography Open Database"}, "ground_state": {"method": "r²SCAN", "program": "dft", "energy_above_hull_meV_per_atom": 0, "magnetic_order": "none"}, "notes_on_the_results": {"notes": ["The bands are r²SCAN's, corrected by a fit to HSE06's own levels at 36 k-points. Near the edges the fit misses a point that is left out of it by about 3 meV, on average.", "The bands have a gap of 3.26 eV, against a gap of 2.65 eV in r²SCAN with spin–orbit coupling.", "Within 0.3 eV of their top, the valence bands have maxima at Γ (one valley), at Γ (one valley, 0.05 eV lower), at Γ (one valley, 0.20 eV lower), at Γ (one valley, 0.23 eV lower) and further off at other points. Valleys with a barrier of under 15 meV between them count as one. Where two bands cross, the interpolation can make the crossing look like a valley.", "The sums count the calculated bands' states within 1.2 eV of the band edges, with BoltzTraP2's limit on the Fermi function's argument (fd._FD_XMAX) set to 60. For the second set, our script finds the mean squared velocity at each energy in bins of 0.005 meV, on up to eight randomly shifted k-meshes.", "BoltzTraP2 interpolated the bands from 389 k-points that symmetry leaves distinct, and misses further points near the edges by about 1 meV. The crystal's lattice planes lie up to 11.4 Å apart, so each k-point near a band edge was put on a line of 12 across the zone, at right angles to those planes. As a check, the sums were repeated with lines of half as many, and with a Fourier series that is smoother from one line to the next, each time with other random shifts. That changes the given tables of Seebeck coefficients and conductivities by 2% or less, with a coefficient's size taken as at least 86 μV/K and at most 500.", "The highest power factor is sought among the dopings of 10¹⁷ to 10²¹ per cm³ that give the coefficient the carriers' own sign, and leave the Fermi level within 0.5 eV of the gap. At 900 K it is still rising at one of those limits."]}, "run_times": {"this_property": ["r²SCAN+SOC single point with band energies, 5 runs (22 atoms, 24 k-points): from 10 s (bands at 6 k-points) to 59 s (bands at 86 k-points) on 16 vCPUs, summing to 2.8 min.", "Gaussian-process model of a hybrid's correction to the bands, 3 runs: 1 to 2 s each on 4 vCPUs (AMD EPYC), summing to 4 s.", "HSE06+SOC single point with band energies, 4 runs (22 atoms, 15 k-points, light settings): from 2.6 min (bands at 6 k-points) to 3.6 min (bands at 9 k-points) on 32 vCPUs (Intel Xeon), summing to 12 min.", "r²SCAN+SOC single point with band energies, 3 runs (22 atoms, 24 k-points, bands at 92 k-points): 3.4 to 4.7 min each on 16 vCPUs (Intel Xeon), summing to 12 min.", "BoltzTraP2, band interpolation and Boltzmann transport, 3 runs (22 atoms, 32 bands): from 35 s to 38 s (both of those: 389 irreducible k-points) on 4 vCPUs (AMD EPYC), summing to 1.8 min.", "BoltzTraP2, band interpolation and search for valleys (22 atoms, 32 bands, 119 irreducible k-points): 4 s on 4 vCPUs (AMD EPYC).", "Together these used 11 vCPU-hours."]}}